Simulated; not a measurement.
{"formula": "Ca3SiN3H", "space_group": "C2/c", "property": "spin–orbit splittings at the band edges", "method": {"name": "r²SCAN with spin–orbit coupling", "program": "dft", "known_error": "In our tests on 11 semiconductors with no atom heavier than tellurium, r²SCAN's split-off energies were typically 5% under the measured ones (in Carrier and Wei, arXiv:cond-mat/0403409), while its gaps are usually too narrow, and its spin splittings have had only one test against measurement (Sakano et al., arXiv:1205.3005)."}, "notes": ["The bands, and so the gap, were made self-consistent with spin–orbit coupling, with no atom moved.", "The crystal has an inversion, which with time reversal keeps every level twofold, so no band's spins are split.", "Coordinates of k are in the reciprocal axes of the conventional cell.", "The remaining notes are on the crystal's structure and ground state.", "The gap in r²SCAN is typically 20 to 30% too narrow, by our tests."], "structure": {"cell": {"a": 5.224, "b": 10.411, "c": 16.331, "beta": 91.37}, "sites": [["Ca", "8f", 0.2352, 0.0103, 0.313], ["Ca", "8f", 0.2349, 0.3142, 0.8694], ["Ca", "8f", 0.2403, 0.3934, 0.4749], ["Si", "8f", 0.2365, 0.3032, 0.3105], ["N", "4e", 0, 0.2297, 0.25], ["N", "4e", 0, 0.7926, 0.25], ["N", "8f", 0.1977, 0.4658, 0.3352], ["N", "8f", 0.2366, 0.2943, 0.6027], ["H", "8f", 0.2354, 0.1041, 0.9702]], "relaxed_in": "r²SCAN", "starting_structure": "a calculated one from the Open Quantum Materials Database"}, "values": {"r²SCAN_gap_without_the_coupling_eV": 2.84, "r²SCAN_gap_with_the_coupling_eV": 2.84, "valence_top_at": "near k = (0.12, 1, −0.13)", "conduction_bottom_at": "near k = (0.54, 0, 0.13)", "valence_spin_splitting_meV": 0, "valence_spin_splitting_coefficient_α_eV_Å": 0, "conduction_spin_splitting_meV": 0, "conduction_spin_splitting_coefficient_α_eV_Å": 0}, "ground_state": {"method": "r²SCAN", "program": "dft", "energy_above_hull_meV_per_atom": 0, "magnetic_order": "none"}, "notes_on_the_results": {"notes": ["Without the coupling, neither edge is a threefold level that lies clear of the other bands, so no split-off energy is given."]}, "run_times": {"this_property": ["r²SCAN+SOC single point with band energies (32 atoms, 24 k-points, with a search for the band edges over many further k-points): 24 s on 16 vCPUs (AMD EPYC)."]}}